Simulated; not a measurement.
{"formula": "Ag2CdSiSe4", "space_group": "I-42m", "property": "second-order optical susceptibility", "method": {"name": "r²SCAN perturbation theory to third order, for the electrons at low frequency with the ions held, on the structure from r²SCAN+rVV10", "program": "The DFT code, with our own scripts for the figures over directions", "known_error": "In our tests on CdTe, ZnGeP₂, GaAs and ZnO, whose gaps in r²SCAN are under 1.5 eV, the largest entries were 1.2, 1.2, 1.35 and 3.2 times those measured with infrared light (ZnO's by Zu et al., arXiv:2304.14532), and a smaller entry was far rougher."}, "notes": ["The response has local fields but no excitons, and keeps r²SCAN's own gap, which is about 0.8 eV on its k-mesh, though a mesh can miss the band edges.", "d is half of χ⁽²⁾, in Voigt's notation with x, y and z along a, b and c. Symmetry, and Kleinman's at low frequency, gives the entries that aren't listed, and all change sign in the inverted crystal.", "A powder's d is Kurtz and Perry's root mean square over orientations, which ignores phase matching. The largest d is a size, without its sign.", "A direction in square brackets is a lattice vector's.", "The remaining notes are on the crystal's structure and ground state.", "Another structure of this formula, one from our own calculations in space group I-4, lies 12 meV per atom below the crystal.", "r²SCAN+rVV10 puts Cu's and Ag's filled d levels too high, so such a compound's gap is typically 0.6 to 1.1 eV too narrow, and can close."], "structure": {"cell": {"a": 5.805, "c": 12.01}, "sites": [["Ag", "4d", 0, 0.5, 0.25], ["Cd", "2a", 0, 0, 0], ["Si", "2b", 0, 0, 0.5], ["Se", "8i", 0.2217, 0.2217, 0.3846]], "relaxed_in": "r²SCAN+rVV10", "starting_structure": "a calculated one, made by putting other elements into a structure from the Materials Project or the Crystallography Open Database and relaxing it with the learned potential PET-OMat"}, "values": {"powder_d_pm_per_V": 17.6, "largest_d_with_pump_and_harmonic_polarised_alike_pm_per_V": 24.1, "light_polarised_for_that_d": "along [221]", "d_pm_per_V": {"d14": -20.8}, "refractive_indices_for_light_polarised": {"across c": 2.68, "along c": 2.698}, "miller_ratio_pm_per_V": 0.073}, "ground_state": {"method": "r²SCAN+rVV10", "program": "dft", "energy_above_hull_meV_per_atom": 30, "magnetic_order": "none"}, "notes_on_the_results": {"notes": ["Miller's ratio is the powder's d over the cube of the mean linear susceptibility. The run bounds its own numerical error at 0.01 pm/V in an entry of d."]}, "run_times": {"this_property": ["r²SCAN DFPT Raman tensors and χ⁽²⁾ with their ground state (8 atoms, 4×4×4 k-mesh, 9×9×9 k-mesh for the density and further k-points of its own for the field's response): 9.6 min on 16 vCPUs (AMD EPYC)."]}}